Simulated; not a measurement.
{"formula": "RbOs2O6", "space_group": "P4_122", "property": "relaxed structure and ground state", "method": {"name": "HSEsol", "program": "dft", "in_general": "The crystal is relaxed with density functional theory in a plane-wave PAW code, using HSEsol, a hybrid of PBEsol with a quarter of exact exchange at short range, with spin. DFT starts from a learned potential's guess (PET-MAD or PET-OMat) where that lies near the starting structure, and from the starting structure too where the guess goes far. A few collinear magnetic orders are tried wherever a moment survives, and the relaxation keeps the starting symmetry unless such an order lowers it. All this is at 0 K, for perfectly ordered crystals, without zero-point energy, spin–orbit coupling, a Hubbard U or long-range dispersion forces. Here r²SCAN relaxes each crystal first and searches its magnetic orders. HSEsol then relaxes it again on a coarser k-mesh, and its energy is corrected to the usual mesh by the change that r²SCAN shows between the two. In HSE06, where we tested it, that leaves an error of about 2 meV per atom in an insulator, and up to 20 in a metal. Where both functionals give a crystal no moments and a gap of over 0.15 eV, and r²SCAN shows that the coarser mesh displaces its structure, that is corrected in the same way.", "caveats": ["HSEsol keeps HSE06's screening length, which HSE06's authors chose partly by its agreement with 13 solids' measured band gaps, and this crystal may have been among them."]}, "caution": "Some of these results are doubtful; see the notes after them.", "values": {"volume_Å3_per_atom": 14.06, "density_g_per_cm3": 7.38, "formation_energy_eV_per_atom": -1.157, "band_gap_eV": 0.21, "least_direct_gap_eV": 0.44, "magnetic_order": "ferrimagnetic", "net_spin_moment_μB_per_formula_unit": 1.0, "largest_atomic_spin_moment_μB": 1.15}, "structure": {"cell": {"a": 7.104, "c": 10.028}, "sites": [["Rb", "4c", 0.2375, 0.2375, 0.375], ["Os", "4a", 0, 0.2472, 0], ["Os", "4b", 0.5, 0.2524, 0], ["O", "4c", 0.5546, 0.5546, 0.375], ["O", "4c", 0.9496, 0.9496, 0.375], ["O", "8d", 0.0675, 0.4359, 0.8737], ["O", "8d", 0.2471, 0.2512, 0.6848]], "relaxed_in": "HSEsol", "starting_structure": "a measured one from the Crystallography Open Database", "before_relaxation": {"space_group": "Fd-3m", "origin_choice": 2, "cell": {"a": 10.114}, "sites": [["Rb", "8a", 0.125, 0.125, 0.125], ["Os", "16d", 0.5, 0.5, 0.5], ["O", "48f", 0.4332, 0.125, 0.125]]}}, "measured": ["Measured at 300 K, in space group Fd-3m: a = 10.114 Å (Galati et al., Journal of Materials Chemistry, 2006; COD 7202515). The relaxed volume is 2.2% smaller. The relaxed crystal is less symmetric than the measured one: its cell's shape differs by strains of up to 0.1%, and its atoms are displaced by up to 0.13 Å. The measured crystal has half as many atoms in its primitive cell."], "notes_on_the_results": {"notes": ["Relaxed RbOs₂O₆: space group P4_122, 36 atoms in the primitive cell, 14.06 Å³ per atom, 7.38 g/cm³", "The crystal began in space group Fd-3m with 18 atoms in the primitive cell, and lost some of that symmetry.", "Neighbours: Rb has 18 O at 2.89 to 3.71 Å. Os1 and Os2 have 6 O at 1.86 to 1.91 Å [OsO₆ octahedron, angles 86 to 93°]. O1, O2 and O3 have 2 Os at 1.86 to 1.91 Å (135 to 142° apart) and 1 Rb at 2.89 to 3.19 Å. O4 has 2 Os at 1.88 and 1.90 Å (140° apart) and 2 Rb at 3.11 and 3.50 Å. The shortest Os–Os distance is 3.53 Å.", "Formation energy: −1.157 eV per atom, from bcc Rb (space group Im-3m), hcp Os (space group P6_3/mmc) and O₂ molecules.", "Magnetism: ferrimagnetic, with a net moment of 1.00 μB per formula unit (μ₀M = 0.092 T). Spins are parallel out to 3.53 Å, and opposed in all of the Os1–Os2 pairs at 3.55 Å and in all at 3.57 Å. The pairs that O bridges at over 140° are Os–O–Os at 3.57 Å (142°), all opposed. The moments within atomic spheres, whose radii are about 0.4 of each atom's shortest bond and so grow with it, are Os1 1.15, Os2 −0.71, O2 0.19, O1 0.10 μB. r²SCAN searched the magnetic orders from six collinear starts, and its best with opposed spins was then relaxed in HSEsol, as were parallel spins. In HSEsol it lies 95 meV per Os below them. Only one of the two has a gap, so they may differ in the state of their orbitals and not just in the coupling of their spins. r²SCAN ranked the orders without a gap, which changes the couplings, so an order that wasn't tried in HSEsol may lie lower. Their moments differ in size, with 1.09 μB on an atom of Os for parallel spins and 0.71 for opposed, so they may differ in their spin state too. So that difference isn't given as the energy between orders. In r²SCAN itself, the best order with opposed spins lies 63 meV per Os below parallel spins.", "HSEsol began from r²SCAN's result, and ran on a coarser k-mesh. r²SCAN makes this crystal a metal, unlike HSEsol, so it can't correct the energy for that mesh, which may leave it off by a few meV per atom.", "r²SCAN had relaxed the crystal to 14.36 Å³ per atom.", "Band gap (HSEsol): 0.21 eV, from the top of the valence bands at M in the majority spin to the bottom of the conduction bands at M in the other. The least direct gap within one spin is 0.44 eV, at a point near k = (0.01, 0, 0.26). Here k is in the reciprocal axes of the conventional cell. On this structure r²SCAN has no gap."]}, "run_times": {"this_calculation": ["r²SCAN single point, 13 runs: from 12 s (18 atoms, 32 k-points) to 89 s (36 atoms, 16 k-points, spin-polarised) on 4 vCPUs (Intel Xeon), summing to 9.1 min.", "r²SCAN single point, 7 runs (36 atoms, spin-polarised): from 21 s (32 k-points, light settings) to 53 s (245 k-points) on 16 vCPUs (AMD EPYC), summing to 4.1 min.", "r²SCAN relaxation, 4 runs (spin-polarised): from 12 s (18 atoms, 6×6×6 k-mesh, 4 steps) to 76 s (36 atoms, 72 k-points, 7 steps) on 16 vCPUs, summing to 2.5 min.", "r²SCAN+U single point, 16 runs (18 atoms): from 7 s (3×3×3 k-mesh, spin-polarised, light settings) to 88 s (4×4×4 k-mesh, spin-polarised) on 4 vCPUs, summing to 12 min.", "r²SCAN+U single point, 4 runs (spin-polarised): from 9 s (36 atoms, 32 k-points, light settings) to 81 s (18 atoms, 7×7×7 k-mesh) on 16 vCPUs, summing to 1.9 min.", "r²SCAN+U search for the lowest filling of the orbitals, 2 runs (18 atoms, 2×2×2 k-mesh, spin-polarised, light settings): 39 s to 4.9 min each on 4 vCPUs (Intel Xeon).", "HSEsol single point, 5 runs (36 atoms, 16 k-points, spin-polarised): 4.2 to 26 min each on 32 vCPUs, summing to 75 min.", "HSEsol single point, 2 runs (18 atoms, 32 k-points): 20 to 41 s each on 16 vCPUs.", "PBEsol+U single point, 17 runs (36 atoms, 4 k-points, spin-polarised): 9 to 51 s each on 4 vCPUs, summing to 6.2 min.", "PBEsol+U search for the lowest filling of the orbitals, 3 runs (36 atoms, 4 k-points, spin-polarised, light settings): 2.9 to 14 min each on 4 vCPUs (Intel Xeon), summing to 20 min.", "HSEsol relaxation, 2 runs (36 atoms, 16 k-points, spin-polarised): 16 min (5 steps) and 44 min (12 steps) on 32 vCPUs (AMD EPYC).", "HSEsol relaxation (18 atoms, 32 k-points, 5 steps): 2.4 min on 16 vCPUs (Intel Xeon).", "r²SCAN single point with band energies, 3 runs (36 atoms, 245 k-points, spin-polarised): from 51 s (bands at 17 k-points) to 95 s (bands at 63 k-points) on 16 vCPUs (AMD EPYC), summing to 3.3 min.", "HSEsol single point with band energies, 6 runs (36 atoms, 32 k-points, spin-polarised): from 4.5 min (bands at 6 k-points) to 39 min (bands at 11 k-points) on 32 vCPUs, summing to 2.1 h.", "Together these used 147 vCPU-hours."]}}